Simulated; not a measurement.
{"formula": "Cs2NaInI6", "space_group": "Fm-3m", "property": "refractive index and optical absorption", "method": {"name": "r²SCAN+rVV10 by independent particles, moved to HSE06's gap, without excitons, local fields, phonons or spin–orbit coupling", "program": "dft", "known_error": "In our tests on 54 crystals with direct gaps over 1.2 eV, it missed the refractive index measured below the gap by 3% on average, while Abbe numbers were about a quarter too high, and absorption near the edge was often only half the measured."}, "notes": ["If p, d or f levels of I form a band edge, spin–orbit coupling mixes them, which can brighten a weak or forbidden transition, though not one that parity forbids.", "The onsets share the error of HSE06's gap. In our tests on 31 oxides and halides of Zn, Cd, Ga, In, Ge, Sn or Sb, HSE06's gap was nearly always narrower than the measured one, by 0.55 eV on average.", "The remaining notes are on the crystal's structure and ground state.", "The gap of a halide in r²SCAN+rVV10 is typically 25 to 35% too narrow, by our tests.", "With spin–orbit coupling a gap in r²SCAN+rVV10 is usually too narrow, so it needn't be nearer the real one than the gap without."], "caution": "Some of these results are doubtful; see the notes after them.", "structure": {"cell": {"a": 11.955}, "sites": [["Cs", "8c", 0.25, 0.25, 0.25], ["Na", "4a", 0, 0, 0], ["In", "4b", 0.5, 0.5, 0.5], ["I", "24e", 0.2572, 0, 0]], "relaxed_in": "r²SCAN+rVV10", "starting_structure": "a calculated one from the Alexandria database"}, "values": {"refractive_index_at_long_wavelengths": 2.0, "electronic_permittivity": 3.99, "refractive_index_at_589_nm": 2.21, "abbe_number": null, "onset_of_direct_absorption_at_1_per_μm_eV": 2.04, "onset_above_band_gap_eV": 0.45, "onset_of_direct_absorption_at_10_per_μm_eV": 4.79, "direct_absorption_at_589_nm_per_μm": 2.2, "efficiency_of_an_ideal_solar_cell_0.5_μm_thick_by_direct_absorption_percent": 15.9}, "ground_state": {"method": "r²SCAN+rVV10", "program": "dft", "energy_above_hull_meV_per_atom": 26, "magnetic_order": "none"}, "notes_on_the_results": {"notes": ["Every transition is moved up by 0.47 eV, which makes the least direct gap 1.59 eV, as in HSE06. That is also its band gap.", "The transition across r²SCAN+rVV10's least direct gap, at Γ, is forbidden or nearly so: its Kane energy 2|p|²/m is under 0.01 eV. The first transition at that point whose mean Kane energy is 1 eV or more lies 0.43 eV higher.", "Direct absorption that is under 1 per μm, but can still matter in a thick piece, begins at the least direct gap of 1.59 eV.", "Up to 9 eV, the mean ε₂, smoothed by 0.1 eV, has peaks of 1.1 at 3.1 eV, 3.8 at 5.4 eV and 7.3 at 7.2 eV.", "Light of 589 nm lies above the direct gap, so the index there is the real part of a complex one, which we haven't tested and which can change fast with the wavelength. The index rises by 0.0049 from 656 to 486 nm, for an Abbe number of 247.4, which doesn't count, since the crystal absorbs at or near those wavelengths.", "Sunlight (AM1.5G) offers 26.0 mA/cm² above the band gap of 1.59 eV, of which a film 500 nm thick on a mirror, with no reflection at its front, absorbs 13.6. With only the radiative loss of a perfect absorber with that gap, a film's efficiency would be 15.9%.", "Spin–orbit coupling, which is left out, narrows the least direct gap by 0.23 eV, and may move the onsets by as much. The absorption at 589 nm could then be much stronger."]}, "run_times": {"this_property": ["HSE06 single point (10 atoms, 4×4×4 k-mesh): 23 s on 16 vCPUs (Intel Xeon).", "r²SCAN+rVV10 single point with independent-particle optics (10 atoms, 4×4×4 k-mesh, 142 bands, k·p interpolation between the k-points): 53 s on 4 vCPUs (Intel Xeon).", "r²SCAN+rVV10 single point with independent-particle optics (10 atoms, 4×4×4 k-mesh, 1 k-point for the optics, 19 empty bands): 40 s on 4 vCPUs (Intel Xeon).", "Together these used 12 vCPU-minutes."]}}